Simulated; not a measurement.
{"material": "amorphous Ca₀.₅Si₀.₅O₁.₂₉N₀.₁₄ on 4H-SiC", "family": "amorphous insulators on GaN and silicon carbide", "design": {"channel": "4H-SiC", "host": "Si", "guest": "Ca", "share": 0.5, "nitrogen": 0.1}, "what": "one periodic stack of amorphous Ca₀.₅Si₀.₅O₁.₂₉N₀.₁₄ and 4H-SiC(0001), with two interfaces", "formula": "Ca23C120H24N8O69Si143", "method": "Quenched from the melt with the learned potential PET-MAD, and partly relaxed in r²SCAN with the channel's inner planes held. The barriers use this stack's line-up, HSE06 edges for the channel, and dielectric-dependent PBE0 edges for the vibrating glass. The channel is two mirrored halves, whose backs are capped with hydrogen and face each other across a gap.", "check_against_measurements": {"summary": "Barriers for holes were compared with 18 photoemission values from three groups, mostly of simple oxides on GaN. A change of insulator within one group's values was 0.63 eV off, against 1.03 eV for predicting no change, but among the metal oxides alone it was hardly better than predicting no change. Barriers for electrons failed the same check (1.6 eV off, no better than no change), and oxynitrides, the interface's own dipole and the other properties are unchecked.", "properties": {"barrier for holes": {"bar": "missed, with an error in a change of 0.63 eV, where 0.5 was allowed and predicting no change gives 1.03", "least_change_taken_as_resolved": "0.65 eV"}}, "failed": {"barrier for electrons": "an error in a change of 1.63 eV, against a bar of 0.50 and 1.60 for predicting no change"}}, "known_limit": "Against 12 measured cases on GaN and SiC, ten of this method's conduction edges were within about 0.8 eV, as often high as low. MgO's was about 3 eV too low, and that of an oxide of Al and Ti 1.5 eV too high. So a change in the barrier for electrons between insulators was no better than predicting none.", "caveats": ["By our own rule, a cell is partly crystallised if its cations' strongest Bragg peak is over half a perfect crystal's. Glassy ones have 0.15 to 0.4 of it, and some lie between.", "The hybrid's gaps of these glasses can miss those of real films by about 2 eV either way. Silica's is 9.9 eV against a measured 8.9 (Afanas'ev and Stesmans, 2000), and MgO's barriers on GaN are 2.3 eV for holes and 0.1 for electrons, against a measured 1.2 and 2.8 (Supardan and colleagues, 2019)."], "against_photoemission": "This very pair wasn't compared. In the check's SiO₂ on 4H-SiC, the insulator's conduction edge over the channel's valence edge is 0.13 eV above one group's measured value, and the barrier for holes is 0.88 eV above one group's measured value. Nitrogen moves the valence edge, and this design may miss by another amount.", "quench_ps": 13.8, "partly_crystallised": false, "strongest_bragg_peak_of_the_cations": 0.177, "barriers_ev": {"electrons": 2.185, "holes": 1.361}, "r2scan_gap_at_one_k_point_ev": 2.204, "largest_force_left_ev_angstrom": 0.032, "structure_from_learned_potential": {"lattice_angstrom": [[9.228, 5.328, 0.0], [-9.228, 5.328, 0.0], [0.0, 0.0, 47.645]], "sites_fractional": [["Si", 0.9958, 0.5012, 0.5731], ["Si", 0.1608, 0.8359, 0.5765], ["Si", 0.995, 0.0062, 0.5771], ["Si", 0.1691, 0.3436, 0.5739], ["Si", 0.3319, 0.6695, 0.5732], ["Si", 0.3341, 0.1668, 0.5779], ["Si", 0.4994, 0.506, 0.5741], ["Si", 0.6612, 0.8284, 0.5744], ["Si", 0.5055, 0.9995, 0.5777], ["Si", 0.6663, 0.3389, 0.5755], ["Si", 0.8319, 0.6667, 0.5737], ["Si", 0.8372, 0.1729, 0.5742], ["C", 0.164, 0.6695, 0.5623], ["C", 0.3361, 0.0004, 0.5641], ["C", 0.166, 0.1696, 0.5641], ["C", 0.3349, 0.5048, 0.5603], ["C", 0.5, 0.8363, 0.5614], ["C", 0.4983, 0.3358, 0.5632], ["C", 0.6671, 0.6672, 0.5609], ["C", 0.8292, 0.0005, 0.5626], ["C", 0.6664, 0.1701, 0.5638], ["C", 0.8302, 0.501, 0.5603], ["C", 0.9963, 0.839, 0.5628], ["C", 0.0008, 0.3373, 0.5606], ["Si", 0.1663, 0.6675, 0.5223], ["Si", 0.3343, 0.9999, 0.5234], ["Si", 0.1665, 0.1666, 0.5232], ["Si", 0.3336, 0.5006, 0.5214], ["Si", 0.5, 0.8346, 0.5221], ["Si", 0.4996, 0.3336, 0.5228], ["Si", 0.6668, 0.6666, 0.5217], ["Si", 0.8328, 0.9997, 0.5225], ["Si", 0.6659, 0.1669, 0.5228], ["Si", 0.8323, 0.4999, 0.5215], ["Si", 0.9994, 0.835, 0.5227], ["Si", 0.0002, 0.334, 0.5216], ["C", 0.1667, 0.5, 0.5092], ["C", 0.3333, 0.8333, 0.5092], ["C", 0.1667, 1.0, 0.5092], ["C", 0.3333, 0.3333, 0.5092], ["C", 0.5, 0.6667, 0.5092], ["C", 0.5, 0.1667, 0.5092], ["C", 0.6667, 0.5, 0.5092], ["C", 0.8333, 0.8333, 0.5092], ["C", 0.6667, 1.0, 0.5092], ["C", 0.8333, 0.3333, 0.5092], ["C", 0.0, 0.6667, 0.5092], ["C", 0.0, 0.1667, 0.5092], ["Si", 0.1667, 0.5, 0.4695], ["Si", 0.3333, 0.8333, 0.4695], ["Si", 0.1667, 1.0, 0.4695], ["Si", 0.3333, 0.3333, 0.4695], ["Si", 0.5, 0.6667, 0.4695], ["Si", 0.5, 0.1667, 0.4695], ["Si", 0.6667, 0.5, 0.4695], ["Si", 0.8333, 0.8333, 0.4695], ["Si", 0.6667, 1.0, 0.4695], ["Si", 0.8333, 0.3333, 0.4695], ["Si", 0.0, 0.6667, 0.4695], ["Si", 0.0, 0.1667, 0.4695], ["C", 0.1667, 0.6667, 0.4562], ["C", 0.3333, 0.0, 0.4562], ["C", 0.1667, 0.1667, 0.4562], ["C", 0.3333, 0.5, 0.4562], ["C", 0.5, 0.8333, 0.4562], ["C", 0.5, 0.3333, 0.4562], ["C", 0.6667, 0.6667, 0.4562], ["C", 0.8333, 0.0, 0.4562], ["C", 0.6667, 0.1667, 0.4562], ["C", 0.8333, 0.5, 0.4562], ["C", 0.0, 0.8333, 0.4562], ["C", 0.0, 0.3333, 0.4562], ["Si", 0.1667, 0.6667, 0.4166], ["Si", 0.3333, 0.0, 0.4166], ["Si", 0.1667, 0.1667, 0.4166], ["Si", 0.3333, 0.5, 0.4166], ["Si", 0.5, 0.8333, 0.4166], ["Si", 0.5, 0.3333, 0.4166], ["Si", 0.6667, 0.6667, 0.4166], ["Si", 0.8333, 0.0, 0.4166], ["Si", 0.6667, 0.1667, 0.4166], ["Si", 0.8333, 0.5, 0.4166], ["Si", 0.0, 0.8333, 0.4166], ["Si", 0.0, 0.3333, 0.4166], ["C", 1.0, 0.5, 0.4035], ["C", 0.1667, 0.8333, 0.4035], ["C", 0.0, 0.0, 0.4035], ["C", 0.1667, 0.3333, 0.4035], ["C", 0.3333, 0.6667, 0.4035], ["C", 0.3333, 0.1667, 0.4035], ["C", 0.5, 0.5, 0.4035], ["C", 0.6667, 0.8333, 0.4035], ["C", 0.5, 1.0, 0.4035], ["C", 0.6667, 0.3333, 0.4035], ["C", 0.8333, 0.6667, 0.4035], ["C", 0.8333, 0.1667, 0.4035], ["Si", 1.0, 0.5, 0.3638], ["Si", 0.1667, 0.8333, 0.3638], ["Si", 0.0, 0.0, 0.3638], ["Si", 0.1667, 0.3333, 0.3638], ["Si", 0.3333, 0.6667, 0.3638], ["Si", 0.3333, 0.1667, 0.3638], ["Si", 0.5, 0.5, 0.3638], ["Si", 0.6667, 0.8333, 0.3638], ["Si", 0.5, 1.0, 0.3638], ["Si", 0.6667, 0.3333, 0.3638], ["Si", 0.8333, 0.6667, 0.3638], ["Si", 0.8333, 0.1667, 0.3638], ["C", 0.1667, 0.6667, 0.3506], ["C", 0.3333, 0.0, 0.3506], ["C", 0.1667, 0.1667, 0.3506], ["C", 0.3333, 0.5, 0.3506], ["C", 0.5, 0.8333, 0.3506], ["C", 0.5, 0.3333, 0.3506], ["C", 0.6667, 0.6667, 0.3506], ["C", 0.8333, 0.0, 0.3506], ["C", 0.6667, 0.1667, 0.3506], ["C", 0.8333, 0.5, 0.3506], ["C", 0.0, 0.8333, 0.3506], ["C", 0.0, 0.3333, 0.3506], ["H", 0.1667, 0.6667, 0.3281], ["H", 0.3333, 0.0, 0.3281], ["H", 0.1667, 0.1667, 0.3281], ["H", 0.3333, 0.5, 0.3281], ["H", 0.5, 0.8333, 0.3281], ["H", 0.5, 0.3333, 0.3281], ["H", 0.6667, 0.6667, 0.3281], ["H", 0.8333, 0.0, 0.3281], ["H", 0.6667, 0.1667, 0.3281], ["H", 0.8333, 0.5, 0.3281], ["H", 0.0, 0.8333, 0.3281], ["H", 0.0, 0.3333, 0.3281], ["Si", 0.0004, 0.5003, 0.9979], ["Si", 0.169, 0.8361, 0.0029], ["Si", 0.0004, 0.9994, 0.0001], ["Si", 0.1714, 0.3359, 0.9983], ["Si", 0.3363, 0.6673, 0.998], ["Si", 0.3347, 0.1661, 0.0004], ["Si", 0.5059, 0.502, 0.9983], ["Si", 0.6704, 0.8338, 0.0006], ["Si", 0.4972, 0.9983, 0.0027], ["Si", 0.6642, 0.3242, 0.9985], ["Si", 0.8336, 0.6681, 0.0007], ["Si", 0.835, 0.1678, 0.0006], ["C", 0.1677, 0.6661, 0.0125], ["C", 0.3339, 0.0021, 0.0155], ["C", 0.1675, 0.1662, 0.0121], ["C", 0.3373, 0.5016, 0.0121], ["C", 0.5025, 0.8327, 0.0127], ["C", 0.5019, 0.332, 0.0121], ["C", 0.6688, 0.668, 0.0137], ["C", 0.8355, 0.0014, 0.0132], ["C", 0.6673, 0.1644, 0.0138], ["C", 0.8307, 0.4972, 0.0112], ["C", 0.0, 0.8333, 0.0138], ["C", 0.0027, 0.3351, 0.0123], ["Si", 0.1668, 0.6657, 0.0525], ["Si", 0.3334, 0.0008, 0.0541], ["Si", 0.1668, 0.1668, 0.0525], ["Si", 0.3339, 0.5004, 0.052], ["Si", 0.5004, 0.8325, 0.0529], ["Si", 0.5005, 0.3332, 0.0524], ["Si", 0.6666, 0.6666, 0.0531], ["Si", 0.8337, 0.0004, 0.0531], ["Si", 0.667, 0.1668, 0.0533], ["Si", 0.8326, 0.4992, 0.0522], ["Si", 0.9997, 0.8333, 0.0534], ["Si", 0.001, 0.3342, 0.0523], ["C", 0.1667, 0.5, 0.0659], ["C", 0.3333, 0.8333, 0.0659], ["C", 0.1667, 1.0, 0.0659], ["C", 0.3333, 0.3333, 0.0659], ["C", 0.5, 0.6667, 0.0659], ["C", 0.5, 0.1667, 0.0659], ["C", 0.6667, 0.5, 0.0659], ["C", 0.8333, 0.8333, 0.0659], ["C", 0.6667, 1.0, 0.0659], ["C", 0.8333, 0.3333, 0.0659], ["C", 0.0, 0.6667, 0.0659], ["C", 0.0, 0.1667, 0.0659], ["Si", 0.1667, 0.5, 0.1057], ["Si", 0.3333, 0.8333, 0.1057], ["Si", 0.1667, 1.0, 0.1057], ["Si", 0.3333, 0.3333, 0.1057], ["Si", 0.5, 0.6667, 0.1057], ["Si", 0.5, 0.1667, 0.1057], ["Si", 0.6667, 0.5, 0.1057], ["Si", 0.8333, 0.8333, 0.1057], ["Si", 0.6667, 1.0, 0.1057], ["Si", 0.8333, 0.3333, 0.1057], ["Si", 0.0, 0.6667, 0.1057], ["Si", 0.0, 0.1667, 0.1057], ["C", 0.1667, 0.6667, 0.1189], ["C", 0.3333, 0.0, 0.1189], ["C", 0.1667, 0.1667, 0.1189], ["C", 0.3333, 0.5, 0.1189], ["C", 0.5, 0.8333, 0.1189], ["C", 0.5, 0.3333, 0.1189], ["C", 0.6667, 0.6667, 0.1189], ["C", 0.8333, 0.0, 0.1189], ["C", 0.6667, 0.1667, 0.1189], ["C", 0.8333, 0.5, 0.1189], ["C", 0.0, 0.8333, 0.1189], ["C", 0.0, 0.3333, 0.1189], ["Si", 0.1667, 0.6667, 0.1585], ["Si", 0.3333, 0.0, 0.1585], ["Si", 0.1667, 0.1667, 0.1585], ["Si", 0.3333, 0.5, 0.1585], ["Si", 0.5, 0.8333, 0.1585], ["Si", 0.5, 0.3333, 0.1585], ["Si", 0.6667, 0.6667, 0.1585], ["Si", 0.8333, 0.0, 0.1585], ["Si", 0.6667, 0.1667, 0.1585], ["Si", 0.8333, 0.5, 0.1585], ["Si", 0.0, 0.8333, 0.1585], ["Si", 0.0, 0.3333, 0.1585], ["C", 1.0, 0.5, 0.1716], ["C", 0.1667, 0.8333, 0.1716], ["C", 0.0, 0.0, 0.1716], ["C", 0.1667, 0.3333, 0.1716], ["C", 0.3333, 0.6667, 0.1716], ["C", 0.3333, 0.1667, 0.1716], ["C", 0.5, 0.5, 0.1716], ["C", 0.6667, 0.8333, 0.1716], ["C", 0.5, 1.0, 0.1716], ["C", 0.6667, 0.3333, 0.1716], ["C", 0.8333, 0.6667, 0.1716], ["C", 0.8333, 0.1667, 0.1716], ["Si", 1.0, 0.5, 0.2114], ["Si", 0.1667, 0.8333, 0.2114], ["Si", 0.0, 0.0, 0.2114], ["Si", 0.1667, 0.3333, 0.2114], ["Si", 0.3333, 0.6667, 0.2114], ["Si", 0.3333, 0.1667, 0.2114], ["Si", 0.5, 0.5, 0.2114], ["Si", 0.6667, 0.8333, 0.2114], ["Si", 0.5, 1.0, 0.2114], ["Si", 0.6667, 0.3333, 0.2114], ["Si", 0.8333, 0.6667, 0.2114], ["Si", 0.8333, 0.1667, 0.2114], ["C", 0.1667, 0.6667, 0.2246], ["C", 0.3333, 0.0, 0.2246], ["C", 0.1667, 0.1667, 0.2246], ["C", 0.3333, 0.5, 0.2246], ["C", 0.5, 0.8333, 0.2246], ["C", 0.5, 0.3333, 0.2246], ["C", 0.6667, 0.6667, 0.2246], ["C", 0.8333, 0.0, 0.2246], ["C", 0.6667, 0.1667, 0.2246], ["C", 0.8333, 0.5, 0.2246], ["C", 0.0, 0.8333, 0.2246], ["C", 0.0, 0.3333, 0.2246], ["H", 0.1667, 0.6667, 0.2471], ["H", 0.3333, 0.0, 0.2471], ["H", 0.1667, 0.1667, 0.2471], ["H", 0.3333, 0.5, 0.2471], ["H", 0.5, 0.8333, 0.2471], ["H", 0.5, 0.3333, 0.2471], ["H", 0.6667, 0.6667, 0.2471], ["H", 0.8333, 0.0, 0.2471], ["H", 0.6667, 0.1667, 0.2471], ["H", 0.8333, 0.5, 0.2471], ["H", 0.0, 0.8333, 0.2471], ["H", 0.0, 0.3333, 0.2471], ["O", 0.4091, 0.5937, 0.7368], ["Si", 0.6213, 0.932, 0.7954], ["Ca", 0.757, 0.4577, 0.8451], ["Ca", 0.7165, 0.1607, 0.8821], ["O", 0.822, 0.8239, 0.9183], ["O", 0.0484, 0.251, 0.6499], ["O", 0.3375, 0.1489, 0.9648], ["O", 0.8079, 0.3076, 0.9211], ["Si", 0.4757, 0.663, 0.6242], ["Ca", 0.7438, 0.8541, 0.8613], ["O", 0.4968, 0.528, 0.6086], ["O", 0.1947, 0.3097, 0.9003], ["O", 0.7995, 0.0549, 0.7899], ["O", 0.6351, 0.5722, 0.6675], ["Si", 0.5661, 0.0056, 0.7057], ["Si", 0.3341, 0.9995, 0.9537], ["O", 0.9956, 0.5028, 0.9638], ["O", 0.3058, 0.1858, 0.7567], ["Si", 0.4783, 0.0453, 0.8393], ["O", 0.0687, 0.422, 0.7603], ["Ca", 0.5144, 0.7884, 0.9306], ["N", 0.2036, 0.4711, 0.8533], ["Ca", 0.8358, 0.69, 0.7452], ["O", 0.3237, 0.9586, 0.9219], ["O", 0.4749, 1.0, 0.9686], ["O", 0.86, 0.1864, 0.608], ["Si", 0.9208, 0.1186, 0.6315], ["O", 0.7677, 0.0212, 0.6488], ["O", 0.311, 0.9975, 0.8319], ["O", 0.9686, 0.4939, 0.6071], ["O", 0.1845, 0.6621, 0.7907], ["O", 0.1224, 0.9747, 0.7198], ["O", 0.7706, 0.5209, 0.7119], ["Si", 0.1605, 0.0919, 0.6922], ["O", 0.8562, 0.0902, 0.8622], ["Si", 0.4774, 0.1559, 0.6853], ["O", 0.1747, 0.3759, 0.6072], ["Si", 0.0547, 0.6039, 0.671], ["Ca", 0.303, 0.9586, 0.6405], ["O", 0.6318, 0.0416, 0.9256], ["Ca", 0.1636, 0.6876, 0.938], ["O", 0.5273, 0.9928, 0.6136], ["Si", 0.1586, 0.0346, 0.7523], ["O", 0.6343, 0.7963, 0.608], ["O", 0.9167, 0.4366, 0.8063], ["O", 0.146, 0.221, 0.7076], ["Ca", 0.5016, 0.6593, 0.6911], ["N", 0.6138, 0.8055, 0.8183], ["Ca", 0.42, 0.0525, 0.7705], ["O", 0.4921, 0.1052, 0.7177], ["O", 0.5881, 0.2099, 0.849], ["O", 0.3444, 0.6823, 0.9642], ["Ca", 0.2231, 0.876, 0.8793], ["O", 0.1201, 0.5267, 0.6506], ["O", 0.6925, 0.8343, 0.9653], ["Ca", 0.8862, 0.0212, 0.7126], ["Ca", 0.3617, 0.3701, 0.935], ["Ca", 0.9599, 0.8175, 0.644], ["N", 0.5288, 0.8589, 0.7655], ["Ca", 0.082, 0.8199, 0.8174], ["O", 0.3468, 0.5046, 0.6492], ["Si", 0.9099, 0.7586, 0.8936], ["O", 0.014, 0.7316, 0.9144], ["O", 0.3449, 0.1672, 0.6115], ["N", 0.1494, 0.5451, 0.9015], ["O", 0.1188, 0.6768, 0.8517], ["O", 0.6608, 0.2906, 0.9637], ["Ca", 0.0812, 0.1283, 0.8637], ["Ca", 0.2472, 0.6926, 0.7395], ["Ca", 0.3328, 0.6935, 0.8285], ["O", 0.6024, 0.3191, 0.6763], ["O", 0.8302, 0.644, 0.6086], ["Si", 0.2594, 0.4794, 0.8882], ["O", 0.1689, 0.9136, 0.7706], ["Si", 0.8383, 0.8357, 0.9518], ["O", 0.6835, 0.3645, 0.6108], ["O", 0.6259, 0.6559, 0.772], ["O", 0.0125, 0.0537, 0.7595], ["Si", 0.0284, 0.5231, 0.7815], ["O", 0.5109, 0.7863, 0.6503], ["N", 0.3186, 0.1348, 0.6755], ["O", 0.3452, 0.6705, 0.6074], ["O", 0.773, 0.598, 0.887], ["O", 0.4217, 0.5744, 0.9019], ["N", 0.8682, 0.5317, 0.6578], ["Si", 0.5596, 0.734, 0.7494], ["O", 0.8256, 0.1694, 0.966], ["Si", 0.5933, 0.9663, 0.6441], ["O", 0.549, 0.0278, 0.8081], ["Si", 0.9359, 0.0235, 0.7912], ["O", 0.978, 0.9783, 0.9653], ["Ca", 0.885, 0.3931, 0.7275], ["O", 0.0126, 0.9971, 0.6737], ["O", 0.9742, 0.0182, 0.6128], ["Ca", 0.0298, 0.3354, 0.9316], ["Si", 0.6935, 0.7183, 0.8036], ["O", 0.1779, 0.3327, 0.9645], ["O", 0.472, 0.9258, 0.8613], ["O", 0.1263, 0.7741, 0.6657], ["O", 0.8703, 0.8464, 0.7945], ["Ca", 0.8126, 0.5147, 0.9309], ["Ca", 0.9486, 0.2703, 0.8278], ["O", 0.7345, 0.102, 0.7137], ["Si", 0.082, 0.5247, 0.8675], ["O", 0.46, 0.8364, 0.7098], ["Ca", 0.2353, 0.3543, 0.7468], ["O", 0.6906, 0.7878, 0.7254], ["O", 0.0699, 0.5597, 0.7026], ["Si", 0.1714, 0.4185, 0.64], ["O", 0.9133, 0.3982, 0.8644], ["O", 0.1878, 0.8652, 0.9687], ["O", 0.1386, 0.8364, 0.6095], ["O", 0.8388, 0.6923, 0.9656], ["N", 0.9913, 0.8807, 0.8682], ["O", 0.7141, 0.6107, 0.8227], ["Ca", 0.4483, 0.3509, 0.6425], ["O", 0.5263, 0.5056, 0.9651], ["Si", 0.7119, 0.1858, 0.9443], ["Si", 0.7207, 0.4956, 0.68], ["Si", 0.8377, 0.5027, 0.6225], ["O", 0.0493, 0.1219, 0.8142], ["O", 0.9512, 0.581, 0.7591], ["N", 0.5343, 0.039, 0.6697]]}, "structure_after_r2scan": {"lattice_angstrom": [[9.228, 5.328, 0.0], [-9.228, 5.328, 0.0], [0.0, 0.0, 47.645]], "sites_fractional": [["Si", 0.996, 0.5004, 0.5733], ["Si", 0.1608, 0.8352, 0.5764], ["Si", 0.9946, 0.0047, 0.577], ["Si", 0.1682, 0.3419, 0.5741], ["Si", 0.3313, 0.6682, 0.5734], ["Si", 0.334, 0.166, 0.5779], ["Si", 0.4989, 0.5046, 0.5742], ["Si", 0.6605, 0.8271, 0.5745], ["Si", 0.505, 0.998, 0.5776], ["Si", 0.6663, 0.3377, 0.5756], ["Si", 0.8316, 0.6652, 0.5739], ["Si", 0.8368, 0.1716, 0.5744], ["C", 0.1639, 0.6686, 0.5623], ["C", 0.3358, 0.9996, 0.5641], ["C", 0.1657, 0.1688, 0.5641], ["C", 0.3339, 0.5032, 0.5604], ["C", 0.4993, 0.8349, 0.5614], ["C", 0.4984, 0.3351, 0.5633], ["C", 0.667, 0.6663, 0.5611], ["C", 0.8285, 0.9994, 0.5626], ["C", 0.6664, 0.169, 0.5639], ["C", 0.8305, 0.5, 0.5604], ["C", 0.9958, 0.8378, 0.5627], ["C", 0.0003, 0.3363, 0.5608], ["Si", 0.1663, 0.6672, 0.5225], ["Si", 0.3343, 0.9996, 0.5235], ["Si", 0.1664, 0.1665, 0.5233], ["Si", 0.3335, 0.5003, 0.5217], ["Si", 0.4998, 0.8342, 0.5222], ["Si", 0.4997, 0.3336, 0.5229], ["Si", 0.6669, 0.6665, 0.5219], ["Si", 0.8324, 0.9993, 0.5226], ["Si", 0.666, 0.1668, 0.523], ["Si", 0.8323, 0.4997, 0.5216], ["Si", 0.9991, 0.8347, 0.5228], ["Si", 0.0001, 0.3339, 0.5218], ["C", 0.1667, 0.5, 0.5092], ["C", 0.3333, 0.8333, 0.5092], ["C", 0.1667, 1.0, 0.5092], ["C", 0.3333, 0.3333, 0.5092], ["C", 0.5, 0.6667, 0.5092], ["C", 0.5, 0.1667, 0.5092], ["C", 0.6667, 0.5, 0.5092], ["C", 0.8333, 0.8333, 0.5092], ["C", 0.6667, 1.0, 0.5092], ["C", 0.8333, 0.3333, 0.5092], ["C", 0.0, 0.6667, 0.5092], ["C", 0.0, 0.1667, 0.5092], ["Si", 0.1667, 0.5, 0.4695], ["Si", 0.3333, 0.8333, 0.4695], ["Si", 0.1667, 1.0, 0.4695], ["Si", 0.3333, 0.3333, 0.4695], ["Si", 0.5, 0.6667, 0.4695], ["Si", 0.5, 0.1667, 0.4695], ["Si", 0.6667, 0.5, 0.4695], ["Si", 0.8333, 0.8333, 0.4695], ["Si", 0.6667, 1.0, 0.4695], ["Si", 0.8333, 0.3333, 0.4695], ["Si", 0.0, 0.6667, 0.4695], ["Si", 0.0, 0.1667, 0.4695], ["C", 0.1667, 0.6667, 0.4562], ["C", 0.3333, 0.0, 0.4562], ["C", 0.1667, 0.1667, 0.4562], ["C", 0.3333, 0.5, 0.4562], ["C", 0.5, 0.8333, 0.4562], ["C", 0.5, 0.3333, 0.4562], ["C", 0.6667, 0.6667, 0.4562], ["C", 0.8333, 0.0, 0.4562], ["C", 0.6667, 0.1667, 0.4562], ["C", 0.8333, 0.5, 0.4562], ["C", 0.0, 0.8333, 0.4562], ["C", 0.0, 0.3333, 0.4562], ["Si", 0.1667, 0.6667, 0.4166], ["Si", 0.3333, 0.0, 0.4166], ["Si", 0.1667, 0.1667, 0.4166], ["Si", 0.3333, 0.5, 0.4166], ["Si", 0.5, 0.8333, 0.4166], ["Si", 0.5, 0.3333, 0.4166], ["Si", 0.6667, 0.6667, 0.4166], ["Si", 0.8333, 0.0, 0.4166], ["Si", 0.6667, 0.1667, 0.4166], ["Si", 0.8333, 0.5, 0.4166], ["Si", 0.0, 0.8333, 0.4166], ["Si", 0.0, 0.3333, 0.4166], ["C", 1.0, 0.5, 0.4035], ["C", 0.1667, 0.8333, 0.4035], ["C", 0.0, 0.0, 0.4035], ["C", 0.1667, 0.3333, 0.4035], ["C", 0.3333, 0.6667, 0.4035], ["C", 0.3333, 0.1667, 0.4035], ["C", 0.5, 0.5, 0.4035], ["C", 0.6667, 0.8333, 0.4035], ["C", 0.5, 1.0, 0.4035], ["C", 0.6667, 0.3333, 0.4035], ["C", 0.8333, 0.6667, 0.4035], ["C", 0.8333, 0.1667, 0.4035], ["Si", 1.0, 0.5, 0.3638], ["Si", 0.1667, 0.8333, 0.3638], ["Si", 0.0, 0.0, 0.3638], ["Si", 0.1667, 0.3333, 0.3638], ["Si", 0.3333, 0.6667, 0.3638], ["Si", 0.3333, 0.1667, 0.3638], ["Si", 0.5, 0.5, 0.3638], ["Si", 0.6667, 0.8333, 0.3638], ["Si", 0.5, 1.0, 0.3638], ["Si", 0.6667, 0.3333, 0.3638], ["Si", 0.8333, 0.6667, 0.3638], ["Si", 0.8333, 0.1667, 0.3638], ["C", 0.1667, 0.6667, 0.3506], ["C", 0.3333, 0.0, 0.3506], ["C", 0.1667, 0.1667, 0.3506], ["C", 0.3333, 0.5, 0.3506], ["C", 0.5, 0.8333, 0.3506], ["C", 0.5, 0.3333, 0.3506], ["C", 0.6667, 0.6667, 0.3506], ["C", 0.8333, 0.0, 0.3506], ["C", 0.6667, 0.1667, 0.3506], ["C", 0.8333, 0.5, 0.3506], ["C", 0.0, 0.8333, 0.3506], ["C", 0.0, 0.3333, 0.3506], ["H", 0.1667, 0.6667, 0.3281], ["H", 0.3333, 0.0, 0.3281], ["H", 0.1667, 0.1667, 0.3281], ["H", 0.3333, 0.5, 0.3281], ["H", 0.5, 0.8333, 0.3281], ["H", 0.5, 0.3333, 0.3281], ["H", 0.6667, 0.6667, 0.3281], ["H", 0.8333, 0.0, 0.3281], ["H", 0.6667, 0.1667, 0.3281], ["H", 0.8333, 0.5, 0.3281], ["H", 0.0, 0.8333, 0.3281], ["H", 0.0, 0.3333, 0.3281], ["Si", 0.9994, 0.4966, 0.998], ["Si", 0.1696, 0.834, 0.0022], ["Si", 0.0008, 0.9974, 0.0003], ["Si", 0.1699, 0.3332, 0.9985], ["Si", 0.3372, 0.6656, 0.9982], ["Si", 0.3334, 0.1642, 0.001], ["Si", 0.5034, 0.5008, 0.9979], ["Si", 0.6719, 0.8319, 0.0007], ["Si", 0.4974, 0.9979, 0.0023], ["Si", 0.6636, 0.3216, 0.9984], ["Si", 0.8337, 0.6648, 0.001], ["Si", 0.833, 0.1641, 0.001], ["C", 0.1675, 0.6643, 0.0122], ["C", 0.3334, 0.9998, 0.0153], ["C", 0.1668, 0.1645, 0.0125], ["C", 0.3359, 0.4995, 0.0123], ["C", 0.5036, 0.8326, 0.0124], ["C", 0.5016, 0.3313, 0.0118], ["C", 0.6681, 0.6651, 0.0136], ["C", 0.8359, 0.9995, 0.0135], ["C", 0.6664, 0.1625, 0.0141], ["C", 0.8305, 0.4947, 0.0114], ["C", 0.0009, 0.8313, 0.0137], ["C", 0.0012, 0.3319, 0.0123], ["Si", 0.1666, 0.6653, 0.0523], ["Si", 0.3333, 0.0003, 0.0539], ["Si", 0.1665, 0.1663, 0.0526], ["Si", 0.3337, 0.5, 0.052], ["Si", 0.5008, 0.8327, 0.0526], ["Si", 0.5005, 0.3333, 0.0522], ["Si", 0.6662, 0.6659, 0.0529], ["Si", 0.8338, 0.0, 0.053], ["Si", 0.6666, 0.1663, 0.0532], ["Si", 0.8323, 0.4986, 0.0521], ["Si", 0.0, 0.833, 0.0532], ["Si", 0.0007, 0.3336, 0.0522], ["C", 0.1667, 0.5, 0.0659], ["C", 0.3333, 0.8333, 0.0659], ["C", 0.1667, 1.0, 0.0659], ["C", 0.3333, 0.3333, 0.0659], ["C", 0.5, 0.6667, 0.0659], ["C", 0.5, 0.1667, 0.0659], ["C", 0.6667, 0.5, 0.0659], ["C", 0.8333, 0.8333, 0.0659], ["C", 0.6667, 1.0, 0.0659], ["C", 0.8333, 0.3333, 0.0659], ["C", 0.0, 0.6667, 0.0659], ["C", 0.0, 0.1667, 0.0659], ["Si", 0.1667, 0.5, 0.1057], ["Si", 0.3333, 0.8333, 0.1057], ["Si", 0.1667, 1.0, 0.1057], ["Si", 0.3333, 0.3333, 0.1057], ["Si", 0.5, 0.6667, 0.1057], ["Si", 0.5, 0.1667, 0.1057], ["Si", 0.6667, 0.5, 0.1057], ["Si", 0.8333, 0.8333, 0.1057], ["Si", 0.6667, 1.0, 0.1057], ["Si", 0.8333, 0.3333, 0.1057], ["Si", 0.0, 0.6667, 0.1057], ["Si", 0.0, 0.1667, 0.1057], ["C", 0.1667, 0.6667, 0.1189], ["C", 0.3333, 0.0, 0.1189], ["C", 0.1667, 0.1667, 0.1189], ["C", 0.3333, 0.5, 0.1189], ["C", 0.5, 0.8333, 0.1189], ["C", 0.5, 0.3333, 0.1189], ["C", 0.6667, 0.6667, 0.1189], ["C", 0.8333, 0.0, 0.1189], ["C", 0.6667, 0.1667, 0.1189], ["C", 0.8333, 0.5, 0.1189], ["C", 0.0, 0.8333, 0.1189], ["C", 0.0, 0.3333, 0.1189], ["Si", 0.1667, 0.6667, 0.1585], ["Si", 0.3333, 0.0, 0.1585], ["Si", 0.1667, 0.1667, 0.1585], ["Si", 0.3333, 0.5, 0.1585], ["Si", 0.5, 0.8333, 0.1585], ["Si", 0.5, 0.3333, 0.1585], ["Si", 0.6667, 0.6667, 0.1585], ["Si", 0.8333, 0.0, 0.1585], ["Si", 0.6667, 0.1667, 0.1585], ["Si", 0.8333, 0.5, 0.1585], ["Si", 0.0, 0.8333, 0.1585], ["Si", 0.0, 0.3333, 0.1585], ["C", 1.0, 0.5, 0.1716], ["C", 0.1667, 0.8333, 0.1716], ["C", 0.0, 0.0, 0.1716], ["C", 0.1667, 0.3333, 0.1716], ["C", 0.3333, 0.6667, 0.1716], ["C", 0.3333, 0.1667, 0.1716], ["C", 0.5, 0.5, 0.1716], ["C", 0.6667, 0.8333, 0.1716], ["C", 0.5, 1.0, 0.1716], ["C", 0.6667, 0.3333, 0.1716], ["C", 0.8333, 0.6667, 0.1716], ["C", 0.8333, 0.1667, 0.1716], ["Si", 1.0, 0.5, 0.2114], ["Si", 0.1667, 0.8333, 0.2114], ["Si", 0.0, 0.0, 0.2114], ["Si", 0.1667, 0.3333, 0.2114], ["Si", 0.3333, 0.6667, 0.2114], ["Si", 0.3333, 0.1667, 0.2114], ["Si", 0.5, 0.5, 0.2114], ["Si", 0.6667, 0.8333, 0.2114], ["Si", 0.5, 1.0, 0.2114], ["Si", 0.6667, 0.3333, 0.2114], ["Si", 0.8333, 0.6667, 0.2114], ["Si", 0.8333, 0.1667, 0.2114], ["C", 0.1667, 0.6667, 0.2246], ["C", 0.3333, 0.0, 0.2246], ["C", 0.1667, 0.1667, 0.2246], ["C", 0.3333, 0.5, 0.2246], ["C", 0.5, 0.8333, 0.2246], ["C", 0.5, 0.3333, 0.2246], ["C", 0.6667, 0.6667, 0.2246], ["C", 0.8333, 0.0, 0.2246], ["C", 0.6667, 0.1667, 0.2246], ["C", 0.8333, 0.5, 0.2246], ["C", 0.0, 0.8333, 0.2246], ["C", 0.0, 0.3333, 0.2246], ["H", 0.1667, 0.6667, 0.2471], ["H", 0.3333, 0.0, 0.2471], ["H", 0.1667, 0.1667, 0.2471], ["H", 0.3333, 0.5, 0.2471], ["H", 0.5, 0.8333, 0.2471], ["H", 0.5, 0.3333, 0.2471], ["H", 0.6667, 0.6667, 0.2471], ["H", 0.8333, 0.0, 0.2471], ["H", 0.6667, 0.1667, 0.2471], ["H", 0.8333, 0.5, 0.2471], ["H", 0.0, 0.8333, 0.2471], ["H", 0.0, 0.3333, 0.2471], ["O", 0.3999, 0.5769, 0.7369], ["Si", 0.6161, 0.9068, 0.7961], ["Ca", 0.752, 0.4353, 0.8468], ["Ca", 0.7081, 0.1321, 0.8831], ["O", 0.8263, 0.8137, 0.9187], ["O", 0.0478, 0.2445, 0.6501], ["O", 0.3315, 0.1459, 0.9656], ["O", 0.793, 0.2842, 0.9212], ["Si", 0.4738, 0.6597, 0.6244], ["Ca", 0.7495, 0.8279, 0.8608], ["O", 0.4956, 0.5258, 0.6088], ["O", 0.1815, 0.2815, 0.9017], ["O", 0.7931, 0.0211, 0.7886], ["O", 0.6317, 0.5666, 0.6685], ["Si", 0.5621, 0.9998, 0.7057], ["Si", 0.3329, 0.0014, 0.9529], ["O", 0.9936, 0.4946, 0.9639], ["O", 0.2908, 0.1647, 0.7593], ["Si", 0.4766, 0.0243, 0.8388], ["O", 0.0541, 0.3947, 0.7615], ["Ca", 0.5202, 0.74, 0.9316], ["N", 0.1967, 0.4428, 0.8543], ["Ca", 0.8261, 0.6698, 0.7461], ["O", 0.3254, 0.9817, 0.9205], ["O", 0.4777, 0.0086, 0.968], ["O", 0.8598, 0.1836, 0.6083], ["Si", 0.9193, 0.1139, 0.6315], ["O", 0.7664, 0.0162, 0.6487], ["O", 0.3188, 0.9837, 0.8255], ["O", 0.9696, 0.4936, 0.6073], ["O", 0.1705, 0.6361, 0.7924], ["O", 0.131, 0.9615, 0.7185], ["O", 0.7667, 0.508, 0.712], ["Si", 0.158, 0.0806, 0.6924], ["O", 0.8495, 0.064, 0.8624], ["Si", 0.4765, 0.1517, 0.6849], ["O", 0.173, 0.3726, 0.6075], ["Si", 0.0535, 0.601, 0.6715], ["Ca", 0.3045, 0.9567, 0.6402], ["O", 0.6269, 0.0152, 0.9265], ["Ca", 0.1683, 0.6728, 0.9387], ["O", 0.5259, 0.9894, 0.6135], ["Si", 0.1551, 0.0095, 0.7514], ["O", 0.6319, 0.7943, 0.6082], ["O", 0.9052, 0.4124, 0.8075], ["O", 0.1377, 0.2027, 0.7092], ["Ca", 0.4934, 0.6516, 0.6916], ["N", 0.6087, 0.7818, 0.8195], ["Ca", 0.4072, 0.0496, 0.7788], ["O", 0.4943, 0.1048, 0.7172], ["O", 0.5785, 0.1859, 0.8509], ["O", 0.3495, 0.6801, 0.9645], ["Ca", 0.2192, 0.8578, 0.8802], ["O", 0.115, 0.5178, 0.6517], ["O", 0.699, 0.8301, 0.9658], ["Ca", 0.8779, 0.0035, 0.7133], ["Ca", 0.3528, 0.343, 0.9358], ["Ca", 0.962, 0.814, 0.6436], ["N", 0.5122, 0.8288, 0.7679], ["Ca", 0.0831, 0.7861, 0.8155], ["O", 0.3444, 0.5012, 0.6494], ["Si", 0.9146, 0.7453, 0.8945], ["O", 0.0192, 0.7191, 0.9154], ["O", 0.3454, 0.1655, 0.6115], ["N", 0.1444, 0.5213, 0.9023], ["O", 0.118, 0.654, 0.8525], ["O", 0.6599, 0.2859, 0.9638], ["Ca", 0.0786, 0.1111, 0.8638], ["Ca", 0.2501, 0.6988, 0.742], ["Ca", 0.3286, 0.6662, 0.8293], ["O", 0.601, 0.3133, 0.6748], ["O", 0.8297, 0.6418, 0.6087], ["Si", 0.2505, 0.4507, 0.8891], ["O", 0.1715, 0.887, 0.7685], ["Si", 0.8437, 0.8304, 0.9522], ["O", 0.6839, 0.3626, 0.6108], ["O", 0.6146, 0.63, 0.7729], ["O", 0.9981, 0.0063, 0.7591], ["Si", 0.0156, 0.4966, 0.7822], ["O", 0.5102, 0.7816, 0.6507], ["N", 0.3175, 0.1323, 0.6752], ["O", 0.3436, 0.6681, 0.6076], ["O", 0.7755, 0.5856, 0.8884], ["O", 0.4139, 0.5402, 0.9026], ["N", 0.8671, 0.5291, 0.6579], ["Si", 0.5493, 0.7115, 0.7507], ["O", 0.8176, 0.1577, 0.9665], ["Si", 0.5919, 0.9616, 0.644], ["O", 0.5658, 0.018, 0.8098], ["Si", 0.9283, 0.9894, 0.7911], ["O", 0.9815, 0.9744, 0.9655], ["Ca", 0.8847, 0.382, 0.7267], ["O", 0.0089, 0.9869, 0.6741], ["O", 0.9733, 0.0148, 0.6127], ["Ca", 0.0181, 0.3129, 0.9321], ["Si", 0.682, 0.6889, 0.8047], ["O", 0.1745, 0.3273, 0.9648], ["O", 0.4513, 0.8985, 0.8609], ["O", 0.1272, 0.7703, 0.665], ["O", 0.8621, 0.8129, 0.7966], ["Ca", 0.814, 0.4987, 0.9317], ["Ca", 0.9331, 0.2396, 0.8274], ["O", 0.731, 0.0898, 0.7137], ["Si", 0.0779, 0.4998, 0.8681], ["O", 0.4558, 0.8312, 0.7106], ["Ca", 0.2284, 0.339, 0.7475], ["O", 0.6814, 0.77, 0.727], ["O", 0.0676, 0.5607, 0.7034], ["Si", 0.1688, 0.4131, 0.6403], ["O", 0.9087, 0.3732, 0.8652], ["O", 0.1926, 0.8602, 0.9678], ["O", 0.1386, 0.8362, 0.6094], ["O", 0.8403, 0.6856, 0.9659], ["N", 0.9953, 0.864, 0.8686], ["O", 0.6942, 0.5772, 0.8242], ["Ca", 0.4452, 0.3469, 0.6427], ["O", 0.5156, 0.5077, 0.9643], ["Si", 0.6974, 0.1629, 0.9448], ["Si", 0.718, 0.4886, 0.68], ["Si", 0.8375, 0.5005, 0.6227], ["O", 0.0407, 0.0945, 0.8137], ["O", 0.9388, 0.5578, 0.7606], ["N", 0.5314, 0.0326, 0.6695]]}, "definitions": "The barrier for holes is the channel's valence edge less the insulator's, and that for electrons is the insulator's conduction edge less the channel's. By our own rule, the glass's valence edge passes over one filled level for every 20 anions, which in oxides usually puts it 0.2 to 0.7 eV under the highest, and with nitrogen can put it further. Its conduction edge passes over up to as many empty levels that are spread over fewer than ten atoms.", "run_times": ["r²SCAN and HSE06 on the channel's crystal (8 atoms): 8 s on 16 vCPUs (Intel Xeon).", "melt, quench and vibrations of the glass with PET-MAD, 6 runs (117 atoms): 1,883 to 2,246 s each on 4 vCPUs (AMD EPYC).", "r²SCAN relaxation of the glass in the DFT code, 6 runs (117 atoms): 267 to 986 s each on 16 vCPUs (Intel Xeon).", "levels of the glass in the DFT code, once with HSE06 and twice with dielectric-dependent PBE0, 6 runs (117 atoms): 389 to 621 s each on 16 vCPUs (Intel Xeon).", "melt and quench of the insulator on the channel with PET-MAD, 10 runs (291 atoms): 505 to 1,709 s each on 16 vCPUs (AMD EPYC, Intel Xeon).", "r²SCAN relaxation of the stack in the DFT code, 10 runs (387 atoms): 194 to 575 s each on 16 vCPUs (Intel Xeon)."]}